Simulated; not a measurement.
{"formula": "Mg30CoSnO32", "space_group": "P4/mmm", "property": "relaxed structure and formation energy", "method": {"name": "r²SCAN+U (U = 2.3 eV on Co)", "program": "dft", "known_error": "On oxides and halides with a U in our tests, it missed measured formation enthalpies by 0.03 eV per atom and volumes by 1% on average. Its competing phases and elements may have used any of our builds. Put on one zero, their energies agreed within 0.13 meV per atom in nine of ten, but about one magnetic run in fifty ended in another state."}, "notes": ["A learned potential took the relaxation's first steps, and DFT finished it. No distortion of lower symmetry was looked for, except any that an order of spins or orbitals brings, so the crystal may be unstable against one.", "The values with spin–orbit coupling rest on a further run, with no atom moved and the spins started along c. All the others leave it out.", "The hull is built from a list of measured and predicted phases of these elements, in the same method. Most of those were relaxed by a learned potential and then loosely by DFT, which in a few left the potential's cell as it was.", "The energies of the metals with a U, and of O₂, F₂ and Cl₂, each have a shift that is fitted to measured formation enthalpies.", "A label such as Mg1 counts that element's sites, in the structure's order.", "The formation energy is relative to hcp Mg, Co's fitted energy, grey Sn and O₂'s fitted energy.", "In our tests on oxides, the gap in r²SCAN with a U missed measured ones by 0.5 eV on average, and was about as often too wide as too narrow.", "r²SCAN+U can choose the wrong magnetic order, or give one to a crystal that really has none."], "caution": "Some of these results are doubtful; see the notes after them.", "values": {"formation_energy_eV_per_atom": -2.879, "energy_above_hull_meV_per_atom": 71, "band_gap_eV": 1.23, "density_g_per_cm3": 3.84, "volume_Å3_per_atom": 9.59, "magnetic_order": "antiferromagnetic", "kind_of_order_is_decided_in_this_method": true, "net_moment_μB_per_formula_unit": 0.0, "formation_energy_with_spin_orbit_eV_per_atom": -2.879, "band_gap_with_spin_orbit_eV": 1.23, "dimensions_of_bonding": 3, "is_polar": false, "nearest_neighbours_Å": {"Mg–O": 1.95, "Co–O": 1.96, "Sn–O": 2.28}, "neighbours": {"Mg1, Mg2 and Mg4": "6 O at 2.06 to 2.14 Å [MgO₆ octahedron]", "Mg3": "6 O (2 at 1.95 and 4 at 2.15 Å) [MgO₆ octahedron, uneven bonds]", "Mg5, Mg6, Mg7 and Mg8": "6 O at 2.08 to 2.17 Å [MgO₆ octahedron, angles 86 to 97°]", "Co": "6 O (2 at 1.96 and 4 at 2.19 Å) [CoO₆ octahedron, uneven bonds]", "Sn": "6 O (2 at 2.28 and 4 at 2.30 Å) [SnO₆ octahedron]", "O1, O3, O4, O5 and O8": "6 Mg at 2.08 to 2.15 Å", "O2": "1 Co at 1.96 Å, 4 Mg at 2.17 Å and 1 Sn at 2.28 Å", "O6": "5 Mg (1 at 2.06, 2 at 2.08 and 2 at 2.13 Å) and 1 Co at 2.19 Å", "O7": "5 Mg (1 at 1.95 and 4 at 2.17 Å) and 1 Sn at 2.30 Å"}, "shortest_distances_of_other_pairs_Å": {"Mg–Mg": 2.95, "Mg–Co": 3.01, "Mg–Sn": 3.06}, "lowest_mixture_of_other_formulas": [{"formula": "MgO", "space_group": "Fm-3m", "share_of_atoms": 0.875, "formation_energy_eV_per_atom": -3.047, "structure_is_from": "the Materials Project"}, {"formula": "Mg2SnO4", "space_group": "P4_122", "share_of_atoms": 0.109, "formation_energy_eV_per_atom": -2.595, "structure_is_from": "Alexandria"}, {"formula": "Co", "share_of_atoms": 0.016}], "energy_above_that_mixture_meV_per_atom": 71}, "structure": {"cell": {"a": 8.502, "c": 8.491}, "sites": [["Mg", "1a", 0, 0, 0], ["Mg", "1b", 0, 0, 0.5], ["Mg", "2e", 0, 0.5, 0.5], ["Mg", "2f", 0, 0.5, 0], ["Mg", "4j", 0.25, 0.25, 0], ["Mg", "4k", 0.2456, 0.2456, 0.5], ["Mg", "8s", 0.2495, 0, 0.2493], ["Mg", "8t", 0.2451, 0.5, 0.2454], ["Co", "1c", 0.5, 0.5, 0], ["Sn", "1d", 0.5, 0.5, 0.5], ["O", "2g", 0, 0, 0.2492], ["O", "2h", 0.5, 0.5, 0.2314], ["O", "4i", 0, 0.5, 0.2472], ["O", "4l", 0.2487, 0, 0], ["O", "4m", 0.2466, 0, 0.5], ["O", "4n", 0.2426, 0.5, 0], ["O", "4o", 0.2297, 0.5, 0.5], ["O", "8r", 0.2505, 0.2505, 0.2502]], "relaxed_in": "r²SCAN+U (U = 2.3 eV on Co)", "before_relaxation": {"source": "a calculated one from the Materials Project", "space_group": "P4/mmm", "cell": {"a": 8.581, "c": 8.577}, "sites": [["Mg", "1a", 0, 0, 0], ["Mg", "1b", 0, 0, 0.5], ["Mg", "2e", 0, 0.5, 0.5], ["Mg", "2f", 0, 0.5, 0], ["Mg", "4j", 0.2522, 0.2522, 0], ["Mg", "4k", 0.2455, 0.2455, 0.5], ["Mg", "8s", 0.2501, 0, 0.2488], ["Mg", "8t", 0.2471, 0.5, 0.2424], ["Co", "1c", 0.5, 0.5, 0], ["Sn", "1d", 0.5, 0.5, 0.5], ["O", "2g", 0, 0, 0.2506], ["O", "2h", 0.5, 0.5, 0.2462], ["O", "4i", 0, 0.5, 0.2504], ["O", "4l", 0.2489, 0, 0], ["O", "4m", 0.2487, 0, 0.5], ["O", "4n", 0.2391, 0.5, 0], ["O", "4o", 0.2382, 0.5, 0.5], ["O", "8r", 0.2509, 0.2509, 0.2512]]}}, "notes_on_the_results": {"notes": ["Through its 6 O, each Mg shares edges with 10 to 12 Mg, 0 to 1 Co and 0 to 1 Sn, and corners with 4 to 6 Mg (Mg–O–Mg 173 to 180°), 0 to 2 Co and 0 to 2 Sn. Through its 6 O, Co shares edges with 12 Mg, and corners with 4 Mg and 2 Sn. Through its 6 O, Sn shares edges with 12 Mg, and corners with 4 Mg and 2 Co.", "No other structure of this formula was found to lie lower.", "The lowest calculated mixture of competing phases rests on the fitted energy of Co, with which that metal's compounds are usually off by 0.1 eV for each of its atoms, and seldom by over 0.3. Alloys and other metal-rich compounds of Co are left out in r²SCAN+U, and one of them might lower the mixture.", "Occupations of the d shells' natural orbitals, out of 1 for each spin, with U = 2.3 eV on Co: Co, majority 1.00 × 4, 0.99 and minority 0.99 × 2, 0.19, 0.10, 0.05.", "The electrons with a U may settle in several states, and this is the lowest that a search found in this cell. The orbitals with a U have less symmetry than the starting structure, and the atoms were free to follow.", "Whether the band gap is direct is left open, since the calculated cell, of 128 atoms, is nearly 64 copies of a smaller one, whose bands it folds together."]}, "run_times": {"relaxation_and_ground_state": ["The learned potential PET-OMat, first guess at the structure, which DFT may not use (64 atoms): 11 s on 4 vCPUs (AMD EPYC).", "r²SCAN+U single point, 13 runs: from 9 s (64 atoms, 3×3×3 k-mesh, light settings) to 58 s (128 atoms, 8 k-points, spin-polarised, light settings) on 16 vCPUs, summing to 7.5 min.", "r²SCAN+U search for the lowest filling of the orbitals, 3 runs (4 k-points, spin-polarised, light settings): from 1.7 min (128 atoms) to 17 min (64 atoms) on 16 vCPUs (Intel Xeon), summing to 35 min.", "r²SCAN+U relaxation, 5 runs (spin-polarised): from 25 s (64 atoms, 3×3×3 k-mesh, 4 steps) to 3.2 min (128 atoms, 3×3×3 k-mesh, 2 steps) on 16 vCPUs, summing to 7.3 min.", "r²SCAN+U single point with band energies, 4 runs (128 atoms, spin-polarised): from 88 s (8 k-points, bands at 9 k-points) to 4.9 min (3×3×3 k-mesh, bands at 33 k-points) on 16 vCPUs (Intel Xeon), summing to 12 min.", "r²SCAN+U+SOC single point with band energies (128 atoms, 8 k-points, bands at 9 k-points): 8.0 min on 16 vCPUs (Intel Xeon).", "Together these used 19 vCPU-hours."]}}